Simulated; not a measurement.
{"formula": "Ba2Gd2Si4O13", "space_group": "C2/c", "property": "lattice thermal conductivity", "of": {"temperature_K": 600}, "method": {"name": "the phonons' Boltzmann equation with three-phonon, four-phonon and isotope scattering but none by spins, and wave-like tunnelling between branches, on forces from r²SCAN", "program": "The DFT code, phono3py 4.13 and FourPhonon 1.3, with our own scripts for the force constants", "known_error": "In our test of r²SCAN near 300 K on 44 crystals that are bonded in three dimensions, it lay typically 13% above single crystals' measured values and 50% above polycrystals', and one in ten was off by a factor of 2. None of those was a metal or a magnet, or held hydrogen."}, "notes": ["The conductivity is a mean over directions, for the perfect lattice as it is at 0 K, whether or not that survives to this temperature.", "The force constants were fitted to the forces in 70 randomly displaced supercells, with Born charges found by perturbation theory with PBEsol, on the crystal as relaxed in that.", "The forces are those of the antiferromagnetic state that was calculated, at 0 K. Heat that the spins carry is left out, and so is their scattering of phonons. That scattering would lower the lattice's part, above all where the spins are disordered. In our test at 300 K, MnF₂, MnO and MnTe, and NiO and Fe₂O₃ with a U, came out at 0.7 to 1.4 times their measured conductivities, but Cr₂O₃ at 3.4 times.", "The strongest bonds set the cubic forces' share, which says little of a loosely held atom.", "The carriers' medians are weighted by the heat that each mode carries, and that of the free path needn't be the product of the other two. These medians follow whichever modes still carry the heat, so more scattering can raise them.", "Branches are counted from the lowest at each wavevector.", "The phonons' mesh has 126 wavevectors, and a listed mode's share of the heat is that of all its equivalent wavevectors together. The modes nearest Γ also stand for the longer waves that the mesh misses, so their shares, and those of the lowest frequencies, depend on the mesh.", "Tunnelling between branches is in the conductivity, and is left out of the shares of the heat and of the medians.", "The heat capacity and the diffusivity too are the vibrations' alone.", "Wavevectors q are in the reciprocal axes of the conventional cell.", "The remaining notes are on the crystal's structure and ground state.", "The gap in r²SCAN is typically 20 to 30% too narrow, by our tests.", "r²SCAN can choose the wrong magnetic order, or give one to a crystal that really has none."], "caution": "Some of these results are doubtful; see the notes after them.", "values": {"conductivity_W_per_m_K": 1.6, "conductivity_by_axis_W_per_m_K": null, "principal_conductivities_W_per_m_K": null, "isotopically_pure_conductivity_W_per_m_K": 1.6, "conductivity_in_100_nm_grains_W_per_m_K": 1.4, "frequency_below_which_heat_is_carried_in_100_nm_grains_cm-1": {"50%": 55, "90%": 407}, "percent_of_heat_by_the_lowest_three_branches_in_100_nm_grains": 53, "lattice_thermal_diffusivity_mm2_per_s": 0.58, "isochoric_heat_capacity_MJ_per_m3_K": 2.69, "heat_carriers": {"median_free_path_nm": 14, "median_speed_km_per_s": 2.5, "median_lifetime_ps": 5.5, "percent_of_heat_capacity_that_carries_half_the_heat": 0.45}, "frequency_below_which_heat_is_carried_cm-1": {"50%": 48, "90%": 326}, "percent_of_heat_by_frequency_cm-1": {"0 to 50": 52, "50 to 100": 27, "100 to 150": 6, "150 to 200": 1, "200 to 250": 2, "250 to 300": 1, "300 to 350": 1, "350 to 400": 1, "400 to 450": 1, "450 to 500": 3, "over 500": 4}, "percent_of_heat_by_branch": {"1": 20, "2": 22, "3": 17, "4": 5, "5": 8, "6": 1, "7 to 126": 26}, "modes_that_carry_the_most_heat": [{"branch": 3, "at": "q = (0, 0, 1/3)", "equivalent_wavevectors": 2, "frequency_cm-1": 34, "speed_km_per_s": 5.1, "lifetime_ps": 12, "percent_of_heat": 5.0}, {"branch": 3, "at": "q = (1/3, 0, 0)", "equivalent_wavevectors": 2, "frequency_cm-1": 46, "speed_km_per_s": 4.9, "lifetime_ps": 8.7, "percent_of_heat": 4.3}, {"branch": 1, "at": "q = (0, 0, 1/3)", "equivalent_wavevectors": 2, "frequency_cm-1": 19, "speed_km_per_s": 3.0, "lifetime_ps": 26, "percent_of_heat": 3.5}, {"branch": 2, "at": "q = (0, 0, 1/3)", "equivalent_wavevectors": 2, "frequency_cm-1": 23, "speed_km_per_s": 3.5, "lifetime_ps": 15, "percent_of_heat": 2.8}, {"branch": 2, "at": "q = (1/3, 0, 0)", "equivalent_wavevectors": 2, "frequency_cm-1": 26, "speed_km_per_s": 2.9, "lifetime_ps": 16, "percent_of_heat": 2.7}, {"branch": 2, "at": "q = (0, 1/7, 0)", "equivalent_wavevectors": 2, "frequency_cm-1": 32, "speed_km_per_s": 3.3, "lifetime_ps": 9.5, "percent_of_heat": 2.5}, {"branch": 2, "at": "q = (1/3, 1/7, 0)", "equivalent_wavevectors": 4, "frequency_cm-1": 42, "speed_km_per_s": 3.0, "lifetime_ps": 6.7, "percent_of_heat": 2.2}, {"branch": 1, "at": "q = (1/3, 0, −1/3)", "equivalent_wavevectors": 2, "frequency_cm-1": 29, "speed_km_per_s": 2.8, "lifetime_ps": 14, "percent_of_heat": 2.2}], "heat_capacity_weighted_anharmonic_linewidth_percent_of_frequency": 3.4, "cubic_forces_at_classical_thermal_displacements_percent_of_harmonic": 20, "four_phonon_percent_of_heat_carrying_phonons_scattering": 12, "tunnelling_percent_of_conductivity": 32}, "structure": {"cell": {"a": 12.919, "b": 5.228, "c": 17.552, "beta": 104.08}, "sites": [["Ba", "8f", 0.1627, 0.0036, 0.3331], ["Gd", "8f", 0.1144, 0.0108, 0.5845], ["Si", "8f", 0.0623, 0.4541, 0.1836], ["Si", "8f", 0.1186, 0.4667, 0.9566], ["O", "4e", 0, 0.3549, 0.25], ["O", "8f", 0.0188, 0.3566, 0.4004], ["O", "8f", 0.071, 0.178, 0.9622], ["O", "8f", 0.0813, 0.2445, 0.6892], ["O", "8f", 0.1572, 0.4006, 0.5411], ["O", "8f", 0.1647, 0.2727, 0.1932], ["O", "8f", 0.2063, 0.4579, 0.9043]], "relaxed_in": "r²SCAN", "starting_structure": "a measured one from the Crystallography Open Database"}, "ground_state": {"method": "r²SCAN", "program": "dft", "energy_above_hull_meV_per_atom": 0, "magnetic_order": "antiferromagnetic", "kind_of_order_is_decided_in_this_method": false}, "notes_on_the_results": {"notes": ["The direction of the lowest principal value lies along b.", "The values by direction aren't settled, since the mesh of phonons is too coarse for them.", "The conductivity would be 10% higher without four-phonon scattering, and unchanged in the relaxation-time approximation.", "Our own correction for the longest sound waves, which phono3py's mesh samples poorly, gives 13% of the conductivity.", "The grains' walls are taken to scatter every phonon. The conductivity in grains includes 0.50 W/(m K) of tunnelling, which was calculated again with the walls' scattering added to the modes' widths.", "Tunnelling isn't calculated again for the mean values without four-phonon scattering and with one isotope of each element, but is held at 0.50 W/(m K).", "By the fitted force constants, the lowest optical mode at Γ is 54 cm⁻¹, moving the atoms mostly along a, with 47% of its kinetic energy on Gd, 30% on Ba and 15% on O; and the lowest mode of the waves that double the cell, at q = (0, 0, 1/2), is 29 cm⁻¹, moving the atoms mostly along a, with 35% of its kinetic energy on Gd, 33% on Ba, 21% on O and 11% on Si. Under 40 cm⁻¹ the fit can be off by tens of cm⁻¹, and can hide a weak instability. A mode can be low because its atoms are heavy, so these shares needn't show which atom is held most loosely.", "A separate calculation of its harmonic spectrum, by frozen waves, found no imaginary mode at its own wavevectors.", "The remaining notes are on the crystal's structure and ground state.", "The magnetic order is undecided, since the lowest states are too close to rank with confidence."]}, "run_times": {"this_property": ["Drawing of randomly displaced supercells: 6 s on 4 vCPUs (AMD EPYC).", "r²SCAN single point, 74 runs (spin-polarised): from 24 s (126 atoms, 2 k-points) to 2.9 min (210 atoms, 3 k-points) on 16 vCPUs, summing to 85 min.", "PBEsol single point, 2 runs (42 atoms, spin-polarised): 27 s (25 k-points) and 59 s (80 k-points) on 16 vCPUs (AMD EPYC).", "PBEsol relaxation (42 atoms, 25 k-points, spin-polarised, 6 steps): 39 s on 16 vCPUs (AMD EPYC).", "PBEsol single point with band energies, 2 runs (42 atoms, 80 k-points, spin-polarised): 78 s (bands at 27 k-points) and 99 s (bands at 49 k-points) on 16 vCPUs (AMD EPYC).", "PBEsol DFPT permittivity and Born charges with their ground state (42 atoms, 25 k-points, further k-points of its own for the field's response, spin-polarised): 2.0 min on 16 vCPUs (AMD EPYC).", "phono3py and FourPhonon, phonon Boltzmann transport with three-phonon scattering and randomly sampled four-phonon processes, after a fit of force constants to given forces (42 atoms, 126 three-phonon q-points): 19 min on 16 vCPUs (Intel Xeon).", "Together these used 30 vCPU-hours."]}}